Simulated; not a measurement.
{"formula": "ZnGa2O4", "space_group": "Fd-3m", "property": "Bader charges", "method": {"name": "r²SCAN, with Bader's analysis of the density", "program": "our DFT code", "known_error": "In our tests on over 100 crystals, our DFT code's and VASP's mean charges of an element differed by 0.01 e in the median, and by about 0.3 e at most, in perchlorates, where our DFT code's match a calculation with all the electrons."}, "notes": ["A Bader charge is not an oxidation state: in a salt it's usually smaller, and in an alloy it also counts how the atoms share the space.", "Our own script averages the atoms' charges, and gives any maximum of the density on a bond between two like atoms of a non-metal or metalloid to those atoms.", "The remaining notes are on the crystal's structure and ground state.", "The gap in r²SCAN is typically 20 to 30% too narrow, by our tests."], "caution": "The crystal's structure or ground state is in some doubt; see the notes after the results.", "values": {"mean_charges_e": {"Zn": 1.34, "Ga": 1.99, "O": -1.33}, "mean_basin_volumes_Å3": {"Zn": 10.7, "Ga": 6.9, "O": 11.9}}, "structure": {"origin_choice": 2, "cell": {"a": 8.328}, "sites": [["Zn", "8a", 0.125, 0.125, 0.125], ["Ga", "16d", 0.5, 0.5, 0.5], ["O", "32e", 0.2616, 0.2616, 0.2616]], "relaxed_in": "r²SCAN", "starting_structure": "a calculated one from the Materials Project"}, "ground_state": {"method": "r²SCAN", "program": "our DFT code", "energy_above_hull_meV_per_atom": 0, "magnetic_order": "none"}, "notes_on_the_results": {"notes": ["The remaining notes are on the crystal's structure and ground state.", "Learned potentials relaxed some other structures of this formula and put them higher, and DFT didn't calculate them, so one may still be lower."]}, "run_times": {"this_property": ["Our DFT code, r²SCAN single point with Bader charges (14 atoms, 7×7×7 k-mesh): 13 s on 4 vCPUs (Intel Xeon)."]}}